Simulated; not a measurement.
{"formula": "SrZn2(AsO4)2", "space_group": "P2_1/c", "property": "point defect", "of": {"defect": "La on Sr's site"}, "method": {"name": "r²SCAN supercell at one k-point, searched from several starting structures in PBEsol, corrected for its size, and set against HSE06's band edges", "program": "VASP 6.6.1, with our DFT code for the band edges and the permittivity, and pydefect 0.10.1 for the correction", "known_error": "Twenty donors' levels were 0.15 eV from measured ones on average, but the seven deeper than 0.1 eV were 0.4 off and the worst 1.4; formation energies were 0.5 eV off for Schottky and Frenkel pairs, nearly all in halides, and a like calculation of neutral oxygen vacancies was 0.8 eV off."}, "notes": ["Charges from +1 to −1 were calculated, in a supercell of 104 atoms whose images lie 12.4 Å apart. There, at one mean-value k-point, away from Γ, VASP relaxed eleven defect structures with PBEsol, and then, with r²SCAN, the best at each charge that the defect held. A relaxation stops, often at its first step in the second functional, once it is predicted to gain under 4 meV more in the first or 8 meV in the second, and that gain is counted. One that runs out of steps may have up to 50 meV left. The size correction (after Kumagai and Oba) uses a static permittivity of 7.1 to 7.6 by axis.", "The remaining notes are on the crystal's structure and ground state.", "The gap in r²SCAN is typically 20 to 30% too narrow, by our tests."], "caution": "Some of these results are doubtful; see the notes after them.", "values": {"host_band_gap_eV": 5.08, "stable_charges": null, "transition_levels": [{"charges": "+1/0", "above_valence_band_eV": null, "below_conduction_band_eV": null}, {"charges": "0/-1", "above_valence_band_eV": null, "below_conduction_band_eV": null}], "formation_energy_with_fermi_level_at_valence_band_top_eV": {"+1": -2.51, "0": null, "-1": 5.7}, "formation_energy_with_fermi_level_in_mid_gap_eV": 0.03, "growth_for_these_energies": {"favours_the_defect": "most", "chemical_potentials_from_elements_at_0_K_eV": {"La": -8.22, "Sr": -6.26}, "in_equilibrium_with": ["solid Zn₃(AsO₄)₂ from the Materials Project", "solid LaAsO₄ from the Materials Project", "solid Zn₇O₂(AsO₆)(AsO₄) (structure by analogy)", "solid Zn₃As₂O₆ from the Materials Project"]}, "unpaired_electrons": {"+1": 0, "0": 1, "-1": 0}}, "structure": {"cell": {"a": 8.597, "b": 9.753, "c": 9.278, "beta": 92.06}, "sites": [["Sr", "4e", 0.2487, 0.0834, 0.1149], ["Zn", "4e", 0.0769, 0.6851, 0.0485], ["Zn", "4e", 0.4276, 0.0735, 0.7217], ["As", "4e", 0.0595, 0.0827, 0.7512], ["As", "4e", 0.4503, 0.7033, 0.062], ["O", "4e", 0.0195, 0.0647, 0.312], ["O", "4e", 0.0607, 0.6255, 0.6151], ["O", "4e", 0.0693, 0.2002, 0.6189], ["O", "4e", 0.2382, 0.0664, 0.8324], ["O", "4e", 0.2832, 0.6322, 0.0002], ["O", "4e", 0.4164, 0.2056, 0.5677], ["O", "4e", 0.4283, 0.6331, 0.6186], ["O", "4e", 0.4746, 0.1037, 0.3025]], "relaxed_in": "r²SCAN", "starting_structure": "a measured one from the Crystallography Open Database"}, "ground_state": {"method": "r²SCAN", "program": "our DFT code", "energy_above_hull_meV_per_atom": 0, "magnetic_order": "none"}, "notes_on_the_results": {"notes": ["Aligned by the mean electrostatic potential, HSE06's valence-band top lies 0.89 eV below r²SCAN's, and its conduction-band bottom 0.43 eV above r²SCAN's, whose gap is 3.75 eV with the supercell's settings. Unless it is said below, a deep level stays put while those edges move, so its depth changes by that edge's shift.", "The charges' crossing (+1/−1) lies 4.10 eV above the valence-band top.", "At a charge of +1, it has 7 O at 2.47 to 2.64 Å, where Sr had 7 O at 2.56 to 2.74 Å. At a charge of −1, it has 6 O at 2.11 to 2.63 Å, where Sr had 7 O at 2.56 to 2.74 Å (of which 1 O is now 2.84 Å away), and lies 0.3 Å off the site, and 2 O atoms have moved 0.8 Å off their sites. At a charge of 0 the defect has the localised electron. 29% of its orbital is on one As, with 59% in all on three O nearby. The As's 4 bonds to O, of 1.69 to 1.72 Å, lengthen by between 0.05 and 0.18 Å. The As moves 0.31 Å relative to those neighbours.", "The following capture's numbers are only for information, and aren't settled, since the energy of one of its two charges isn't. At a charge of 0 the defect can capture a hole from the valence-band top, which frees 3.93 eV. The atoms then move, by 5.3 amu^½ Å in mass-weighted distance, and give 2.32 eV to phonons, so the emission peaks at 1.61 eV. Of that relaxation, 0.33 eV is the correction for the cell's size, mostly for the ions' polarisation beyond it. The motion and its forces are only those within the cell. By the forces that set off that motion, the phonons' mean energy is 48 meV, and so the Huang–Rhys factor is 49. That makes the band 0.78 eV wide at half its height in the cold, and 0.92 eV at 300 K. The two states' parabolas cross 0.28 eV up, which is the classical barrier to capture without light. Any error in HSE06's gap passes into these energies.", "Where La has a partly filled d or f shell, its levels are less sure, since r²SCAN misplaces such a shell. At a charge of −1 the extra electrons spread widely from each of the search's usual starting structures that settled in PBEsol, whose conduction band lies too low. So four distorted starting structures were relaxed again at a k-point where that band lies 0.46 eV higher. The lowest structure that kept those electrons localised was relaxed in r²SCAN at the usual k-point, and kept them there too.", "At a charge of 0 the electron is loosely trapped. In our tests such ones came out up to 1.1 eV deeper than in HSE06, so that charge's energy and levels aren't settled.", "These numbers aren't settled, and are only for information. The charges that came out stable are +1, 0 and −1. With the Fermi level at the valence-band top, the formation energy came out at 1.42 eV at a charge of 0. A localised carrier's energy is from an orbital of the distorted cell without it, and moves with its band edge from r²SCAN to HSE06. Counted from the valence-band top, the runs put the level (+1/0) at 3.92 eV and the level (0/−1) at 4.28 eV.", "O₂ is taken as no richer than at 1000 K and 1 bar, and all else is at 0 K. With the Fermi level less than 2.51 eV above the valence-band top its energy is below zero, so it would form until it had pushed the Fermi level back.", "Only the nearest neighbours are listed, so longer bonds may be left out. HSE06 often makes so wide a gap too narrow, by a few tenths of an eV or, in the widest, by over 2 eV, so levels may lie further from one edge or both than is given, and one just inside the true gap may be missed. The edges' error also passes into the formation energies of charged states, and of those with a shallow or localised carrier."]}, "run_times": {"this_property": ["Our DFT code, r²SCAN single point (52 atoms, 16 k-points): 14 s on 16 vCPUs (AMD EPYC).", "Our DFT code, HSE06 single point (52 atoms, 8 k-points): 3.6 min on 32 vCPUs (AMD EPYC).", "Our DFT code, r²SCAN single point with band energies (52 atoms, 36 k-points, bands at 4 k-points): 24 s on 16 vCPUs (AMD EPYC).", "Our DFT code, r²SCAN DFPT Γ-point phonons, permittivity and Born charges with their ground state (52 atoms, 16 k-points, further k-points of its own for the field's response): 5.8 min on 16 vCPUs (AMD EPYC).", "pydefect, finite-size charge corrections, 16 runs: 2 to 3 s each on 4 vCPUs, summing to 40 s.", "Its runs, timed or not, include those on the perfect crystal, and any on an element, but not those behind its hull of competing phases."]}}